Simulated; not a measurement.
{"material": "amorphous SiO₂/largely crystalline HfO₂ with an oxide layer of 75% Ti and 25% Ho", "family": "dipole layers between amorphous silica and largely crystalline hafnia", "design": {"dopant": "Ho", "codopant": "Ti", "share": 75}, "added_cations_1e14_per_cm2": {"Ho": 1.81, "Ti": 5.44}, "method": "Learned potentials made this structure. NEP89 quenched the two films, and PET-MAD relaxed them, and then, with every mass set to 25 u, melted the middle of the stack at 5000 K, held it at 3200 K for 4.5 ps, cooled it to 1400 K in 9 ps and then to 100 K, and relaxed it. r²SCAN in our DFT code at 500 eV (PAW, Γ point, dipole correction) then relaxed it for up to 12 steps, towards 0.12 eV/Å. Atoms tagged 0 stayed where the potentials put them, and those tagged 2 moved as one body. The undoped stacks' and crystalline oxides' values were calculated beforehand in our DFT code, with the same PAW files. A threshold shift is the vacuum step of a blank, which is the same stack with a layer of HfO₂, less this stack's. The learned potential is poor for open 4f shells, so it melted Y in place of Ho, and only the DFT relaxation tells the two apart. There Ho is trivalent, with its 4f electrons held in the core, so their levels are left out of the gap.", "check_against_measurements": "This method missed its check: for six elements, differences between mean shifts were 0.32 V off, where 0.25 was allowed and predicting no change gives 0.44. That supports a large change's direction, and not its size. The other quantities are unchecked. No measured shift was compared for Ho. Measured with Ti alone, in other stacks: about +0.25 V for 1 nm of its oxide (Maeng et al., Applied Physics Letters 96, 082905, 2010).", "limits": "There is no silicon channel, gate metal or fixed charge, and the layer was put at the interface by hand. The potentials have no explicit long-range electrostatics. PET-MAD's energies favour large dipoles more than r²SCAN's do, so it probably exaggerates differences between layers. The slab's free faces can set its gap. The melt's height is fixed by an assumed volume for each oxide, which the added thickness mostly repeats.", "note": "This is one small glass. Its step scatters from glass to glass by 0.6 to 1.2 V, depending on the layer, so only the mean of many is a prediction. A state's shares are as our DFT code divides it among the atoms, and another division would give other shares.", "caution": "Some of these results are doubtful; see the notes after them.", "zero_of_the_shifts": "The blank only adds HfO₂ to HfO₂, which should shift nothing, yet its vacuum step lies 0.26 ± 0.05 V from that of the stack with no layer, for an unknown cause. So the zero of these shifts is unsure by about that much, and those from the blank were mostly more negative than the measured ones. This layer's mean shift is negative from the blank and positive from the stack with no layer, so the calculation doesn't show which way it moves a threshold.", "threshold_shift_of_all_cells_V": {"mean": -0.212, "standard_error": 0.063, "cells": 127, "mean_from_the_stack_with_no_layer": 0.057}, "r2SCAN": {"vacuum_step_hafnia_less_silica_eV": -1.677, "slab_gap_eV": 3.155, "highest_filled_state_shares": {"O": 0.94, "Si": 0.0, "Hf": 0.05, "Ti": 0.01, "Ho": 0.0}, "lowest_empty_state_shares": {"O": 0.2, "Si": 0.0, "Hf": 0.02, "Ti": 0.77, "Ho": 0.0}, "threshold_shift_V": 0.177, "largest_force_left_eV_per_angstrom": 0.308, "dopants": {"Ho": {"effective_coordination_number": 5.5, "oxygen_bond_angstrom": 2.283, "share_of_its_oxygens_on_Si": 0.27, "share_of_its_oxygens_on_Hf": 0.82}, "Ti": {"effective_coordination_number": 5.16, "oxygen_bond_angstrom": 1.94, "share_of_its_oxygens_on_Si": 0.17, "share_of_its_oxygens_on_Hf": 0.74}}, "Si_O_Si_bridges": 44, "oxygens_on_one_Si": 8, "O_O_bonds": 0}, "structure_from_the_learned_potentials": {"cell_angstrom": [10.5, 10.5, 29.0], "elements": "O Si O O O O Si O O O Si O O O Si O O Si O Si O Si O O O Si O Si Si O Si Si O O O O Si O O O O O Si O O O O O Si Si Si Si O O O O O O O O Si O O Si Si Si O O Si O Si O O Hf O Hf Hf Hf Hf O Hf O Hf Hf O O Hf O Hf O Hf O Hf O O Hf O O O Hf O Hf O O O O O O O O O O Hf O O O O O O O O O O O Hf Hf Hf O Hf O O Hf O O O O Hf O Hf O Hf O O O Ti O O O O Ti Ho Ti O O O Ti Ti O Ti O Ho O O O O O O", "tags": "01010000100110100100010101110100001000111101111011010101101111101001001111221122122112121211222211111221222112212122211112221221111212111222212111111111111111111111111", "positions_angstrom": [[2.121, 7.28, 5.231], [6.375, 8.442, 9.935], [10.264, 1.556, 7.966], [3.4, 7.314, 14.785], [2.691, 8.242, 7.72], [8.355, 8.876, 6.785], [4.831, 10.38, 6.115], [0.05, 10.174, 6.005], [5.668, 0.808, 11.158], [6.27, 8.581, 8.353], [0.687, 0.964, 6.742], [8.625, 7.908, 13.952], [1.448, 2.549, 9.917], [10.127, 7.461, 5.602], [1.203, 7.387, 11.544], [0.096, 8.623, 8.018], [5.405, 4.219, 6.381], [6.067, 5.397, 10.019], [1.073, 3.748, 7.571], [0.381, 2.865, 8.725], [3.674, 9.359, 5.536], [8.378, 3.383, 10.411], [3.021, 3.514, 5.708], [0.436, 7.64, 15.948], [0.8, 4.905, 5.247], [4.507, 3.95, 12.376], [7.96, 2.147, 14.325], [6.346, 2.366, 14.369], [0.868, 6.426, 5.815], [5.672, 3.055, 13.078], [1.425, 3.586, 5.995], [3.498, 0.993, 8.337], [4.831, 1.484, 5.64], [4.603, 10.494, 7.707], [7.478, 9.574, 10.338], [6.742, 6.724, 6.624], [9.913, 8.779, 6.556], [4.023, 2.496, 7.939], [3.403, 0.579, 9.894], [3.952, 4.938, 13.528], [2.805, 8.726, 17.111], [7.144, 4.216, 9.8], [6.857, 8.356, 6.867], [3.667, 5.952, 17.577], [2.427, 6.699, 12.373], [9.603, 3.585, 9.376], [5.077, 4.881, 11.188], [1.055, 6.288, 7.433], [2.872, 6.091, 13.806], [10.123, 4.862, 12.385], [1.317, 7.613, 8.323], [1.937, 10.229, 12.801], [0.813, 2.128, 5.592], [10.457, 6.355, 11.765], [2.126, 0.716, 7.485], [3.521, 10.104, 12.333], [3.324, 2.98, 11.81], [6.137, 9.443, 5.871], [8.039, 1.799, 10.645], [1.47, 7.43, 9.933], [4.382, 10.344, 10.974], [1.408, 1.164, 12.203], [3.903, 1.084, 16.327], [5.452, 5.758, 6.994], [7.271, 0.461, 11.187], [3.242, 7.932, 6.203], [4.287, 6.706, 6.387], [4.93, 8.877, 10.553], [4.372, 2.923, 6.396], [5.309, 5.519, 8.601], [1.758, 2.615, 11.525], [6.668, 6.89, 10.367], [1.636, 7.245, 19.23], [9.558, 3.662, 19.69], [2.54, 3.42, 21.748], [4.29, 4.834, 22.234], [2.213, 6.887, 16.457], [9.585, 0.429, 19.253], [4.29, 10.081, 22.247], [6.045, 5.946, 21.954], [5.347, 6.278, 18.69], [9.539, 3.416, 21.752], [0.79, 4.832, 22.234], [10.35, 4.742, 15.765], [6.007, 1.202, 18.643], [2.54, 0.694, 21.951], [10.304, 7.649, 19.949], [4.289, 8.708, 23.719], [7.438, 10.148, 14.532], [7.786, 3.459, 23.707], [2.385, 5.05, 18.965], [0.355, 1.982, 19.883], [9.541, 2.166, 23.336], [2.539, 8.668, 21.764], [4.287, 3.462, 23.705], [0.791, 10.08, 22.247], [5.543, 9.709, 17.229], [6.95, 7.663, 19.064], [8.243, 8.534, 16.265], [2.624, 1.84, 19.935], [4.47, 8.009, 19.214], [7.792, 4.832, 22.237], [0.79, 6.266, 23.765], [7.784, 4.464, 20.21], [4.291, 1.023, 23.764], [6.037, 3.422, 21.75], [6.038, 8.669, 21.764], [0.312, 2.752, 15.57], [8.313, 2.114, 19.362], [0.791, 1.022, 23.766], [0.793, 3.46, 23.705], [0.702, 9.68, 20.136], [2.541, 7.413, 23.343], [1.098, 5.314, 17.325], [7.796, 6.266, 23.768], [9.54, 0.689, 21.956], [6.042, 0.694, 21.954], [0.75, 4.785, 20.161], [8.682, 3.532, 16.704], [9.443, 8.733, 18.565], [4.405, 2.513, 20.036], [9.542, 5.944, 21.95], [9.538, 8.666, 21.762], [4.29, 6.267, 23.763], [6.315, 2.964, 19.66], [7.789, 10.08, 22.249], [6.041, 2.17, 23.334], [2.027, 10.175, 14.418], [2.707, 9.05, 19.154], [7.79, 10.127, 20.101], [2.296, 0.456, 18.54], [2.541, 2.17, 23.333], [6.797, 5.393, 14.714], [2.539, 5.946, 21.949], [4.203, 5.197, 20.02], [10.108, 0.929, 17.374], [5.959, 9.561, 19.273], [7.791, 1.021, 23.769], [9.542, 7.412, 23.343], [0.791, 8.707, 23.719], [6.042, 7.415, 23.345], [4.171, 10.243, 20.154], [7.786, 8.706, 23.721], [8.703, 5.966, 16.337], [7.078, 4.626, 16.413], [1.092, 8.927, 12.162], [9.514, 10.48, 14.875], [6.109, 8.532, 14.638], [1.766, 5.49, 14.849], [7.259, 7.111, 15.064], [1.819, 1.546, 16.714], [8.301, 7.306, 17.824], [8.81, 4.165, 11.752], [9.79, 5.034, 13.933], [6.029, 3.04, 15.837], [9.118, 1.754, 15.912], [9.763, 8.673, 15.144], [7.696, 0.032, 12.662], [5.684, 1.041, 16.874], [9.308, 6.222, 18.939], [4.034, 9.483, 15.295], [6.494, 6.531, 16.916], [5.734, 0.808, 14.569], [0.88, 3.835, 12.141], [2.34, 3.136, 18.371], [7.564, 0.769, 16.419], [6.178, 4.315, 18.149]]}, "structure_after_r2SCAN": {"cell_angstrom": [10.5, 10.5, 29.0], "elements": "O Si O O O O Si O O O Si O O O Si O O Si O Si O Si O O O Si O Si Si O Si Si O O O O Si O O O O O Si O O O O O Si Si Si Si O O O O O O O O Si O O Si Si Si O O Si O Si O O Hf O Hf Hf Hf Hf O Hf O Hf Hf O O Hf O Hf O Hf O Hf O O Hf O O O Hf O Hf O O O O O O O O O O Hf O O O O O O O O O O O Hf Hf Hf O Hf O O Hf O O O O Hf O Hf O Hf O O O Ti O O O O Ti Ho Ti O O O Ti Ti O Ti O Ho O O O O O O", "tags": "01010000100110100100010101110100001000111101111011010101101111101001001111221122122112121211222211111221222112212122211112221221111212111222212111111111111111111111111", "positions_angstrom": [[2.121, 7.28, 5.231], [6.333, 8.532, 9.947], [10.264, 1.556, 7.966], [3.518, 7.695, 14.704], [2.691, 8.242, 7.72], [8.355, 8.876, 6.785], [4.831, 10.38, 6.115], [0.05, 10.174, 6.005], [5.634, 0.86, 11.324], [6.27, 8.581, 8.353], [0.687, 0.964, 6.742], [9.033, 8.315, 13.864], [1.437, 2.641, 9.944], [10.127, 7.461, 5.602], [1.178, 7.498, 11.434], [0.096, 8.623, 8.018], [5.405, 4.219, 6.381], [6.027, 5.504, 10.035], [1.073, 3.748, 7.571], [0.381, 2.865, 8.725], [3.674, 9.359, 5.536], [8.362, 3.461, 10.391], [3.021, 3.514, 5.708], [0.402, 8.264, 16.151], [0.8, 4.905, 5.247], [4.416, 4.196, 12.373], [8.035, 2.604, 14.247], [6.428, 2.794, 14.286], [0.868, 6.426, 5.815], [5.685, 3.409, 13.006], [1.425, 3.586, 5.995], [3.498, 0.993, 8.337], [4.831, 1.484, 5.64], [4.603, 10.494, 7.707], [7.405, 9.672, 10.398], [6.742, 6.724, 6.624], [9.913, 8.779, 6.556], [4.023, 2.496, 7.939], [3.409, 0.644, 9.915], [3.829, 5.184, 13.525], [2.912, 9.271, 16.926], [7.115, 4.331, 9.876], [6.857, 8.356, 6.867], [3.695, 6.549, 17.473], [2.453, 7.034, 12.322], [9.574, 3.596, 9.328], [4.93, 5.095, 11.145], [1.055, 6.288, 7.433], [2.906, 6.486, 13.763], [10.112, 4.991, 12.355], [1.317, 7.613, 8.323], [1.778, 10.267, 12.615], [0.813, 2.128, 5.592], [10.468, 6.451, 11.686], [2.126, 0.716, 7.485], [3.431, 10.205, 12.391], [3.291, 3.122, 11.874], [6.137, 9.443, 5.871], [7.954, 1.897, 10.596], [1.533, 7.361, 9.876], [4.353, 10.425, 11.036], [1.363, 1.286, 12.189], [3.83, 1.509, 16.048], [5.452, 5.758, 6.994], [7.255, 0.573, 11.245], [3.242, 7.932, 6.203], [4.287, 6.706, 6.387], [4.881, 8.969, 10.562], [4.372, 2.923, 6.396], [5.309, 5.519, 8.601], [1.735, 2.751, 11.547], [6.631, 6.987, 10.394], [1.664, 7.842, 19.03], [9.59, 4.236, 19.52], [2.572, 4.018, 21.592], [4.322, 5.432, 22.078], [2.211, 7.432, 16.364], [9.61, 1.013, 19.132], [4.322, 10.68, 22.092], [6.076, 6.544, 21.798], [5.411, 6.86, 18.516], [9.571, 4.014, 21.596], [0.822, 5.43, 22.078], [10.376, 5.234, 15.697], [5.96, 1.776, 18.453], [2.572, 1.292, 21.796], [10.324, 8.266, 19.768], [4.321, 9.306, 23.563], [7.573, 10.586, 14.627], [7.818, 4.057, 23.551], [2.438, 5.644, 18.884], [0.401, 2.595, 19.72], [9.573, 2.764, 23.18], [2.571, 9.266, 21.608], [4.318, 4.06, 23.549], [0.823, 10.678, 22.092], [5.574, 10.254, 17.005], [6.975, 8.302, 18.832], [8.357, 9.082, 16.032], [2.715, 2.379, 19.846], [4.52, 8.604, 19.059], [7.824, 5.43, 22.082], [0.822, 6.864, 23.609], [7.817, 5.066, 20.039], [4.322, 1.621, 23.608], [6.069, 4.02, 21.594], [6.07, 9.268, 21.608], [0.378, 3.28, 15.518], [8.326, 2.686, 19.242], [0.823, 1.62, 23.61], [0.825, 4.059, 23.549], [0.747, 10.281, 19.983], [2.572, 8.011, 23.187], [1.163, 5.811, 17.228], [7.828, 6.864, 23.612], [9.572, 1.287, 21.8], [6.074, 1.292, 21.798], [0.756, 5.399, 20.012], [8.75, 4.094, 16.668], [9.446, 9.382, 18.438], [4.473, 3.067, 19.974], [9.573, 6.542, 21.794], [9.57, 9.264, 21.607], [4.322, 6.865, 23.607], [6.357, 3.541, 19.505], [7.821, 10.678, 22.094], [6.072, 2.768, 23.179], [1.559, 9.93, 14.189], [2.761, 9.619, 18.97], [7.788, 10.725, 19.959], [2.379, 1.038, 18.408], [2.573, 2.769, 23.178], [6.905, 5.86, 14.584], [2.571, 6.544, 21.793], [4.271, 5.788, 19.885], [10.217, 1.512, 17.301], [5.994, 10.154, 19.105], [7.822, 1.619, 23.613], [9.574, 8.01, 23.187], [0.822, 9.306, 23.563], [6.074, 8.013, 23.189], [4.193, 10.837, 20.005], [7.817, 9.304, 23.565], [8.763, 6.515, 16.176], [7.142, 5.173, 16.285], [0.984, 9.102, 11.768], [9.618, 11.055, 14.865], [6.282, 8.934, 14.5], [1.667, 6.097, 14.755], [7.539, 7.581, 14.834], [1.904, 2.252, 16.725], [8.352, 7.941, 17.592], [8.844, 4.234, 11.718], [9.733, 5.296, 13.87], [6.057, 3.499, 15.723], [9.199, 2.252, 15.85], [10.201, 9.279, 14.891], [7.824, 0.284, 12.696], [5.637, 1.598, 16.686], [9.338, 6.866, 18.748], [4.162, 9.873, 15.176], [6.583, 7.039, 16.767], [5.844, 1.226, 14.534], [0.879, 3.966, 12.189], [2.47, 3.721, 18.299], [7.637, 1.329, 16.417], [6.16, 4.859, 17.997]]}, "notes_on_the_results": {"known_limit": "Where our DFT code holds a lanthanide's 4f shell in the core, it uses pslibrary's PAW files with an added f projector. That projector was set by agreement with VASP, so a repeat in VASP isn't wholly independent. "}, "run_times": ["melt and quench of 2 cells with the learned potential PET-MAD, 64 runs (167 atoms): 1,998 to 6,622 s each on 4 vCPUs (AMD EPYC, Intel Xeon).", "r²SCAN relaxation in our DFT code, 128 runs (167 atoms): 124 to 1,223 s each on 16 vCPUs (AMD EPYC, Intel Xeon).", "HSE06 single point in our DFT code, 4 runs (167 atoms): 518 to 1,206 s each on 16 vCPUs (AMD EPYC, Intel Xeon)."]}